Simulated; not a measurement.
{"formula": "La3Pt5", "space_group": "C2/m", "property": "Bader charges", "method": {"name": "r²SCAN, with Bader's analysis of the density", "program": "our DFT code", "known_error": "In our tests on over 100 crystals, our DFT code's and VASP's mean charges of an element differed by 0.01 e in the median, and by about 0.3 e at most, in perchlorates, where our DFT code's match a calculation with all the electrons."}, "notes": ["Sites are numbered by element in the order of the structure's list, and are given only where an element's atoms differ by 0.05 e or more.", "A Bader charge is not an oxidation state: in a salt it's usually smaller, and in an alloy it also counts how the atoms share the space.", "Our own script averages the atoms' charges, and gives any maximum of the density on a bond between two like atoms of a non-metal or metalloid to those atoms.", "Electrons between the atoms, as in an electride, count as an atom's unless the density has a maximum there.", "The values leave out spin–orbit coupling."], "structure": {"cell": {"a": 7.086, "b": 15.491, "c": 7.013, "beta": 109.12}, "sites": [["La", "4g", 0, 0.1601, 0], ["La", "4h", 0, 0.2721, 0.5], ["La", "4i", 0.4229, 0, 0.2252], ["Pt", "4i", 0.1309, 0, 0.805], ["Pt", "8j", 0.1462, 0.3421, 0.1733], ["Pt", "8j", 0.1818, 0.0926, 0.4521]], "relaxed_in": "r²SCAN", "starting_structure": "a calculated one from the Alexandria database"}, "values": {"mean_charges_e": {"La": 1.59, "Pt": -0.96}, "charges_of_unlike_sites_e": {"Pt1": -0.82, "Pt2": -1.03, "Pt3": -0.96}, "mean_basin_volumes_Å3": {"La": 20.8, "Pt": 23.9}}, "ground_state": {"method": "r²SCAN", "program": "our DFT code", "energy_above_hull_meV_per_atom": 94, "magnetic_order": "none"}, "run_times": {"this_property": ["Our DFT code, r²SCAN single point with Bader charges (16 atoms, 270 k-points): 40 s on 16 vCPUs (Intel Xeon)."]}}